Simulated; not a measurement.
{"material": "amorphous Si₀.₆Hf₀.₄O₁.₄₅N₀.₃₆ on GaN", "family": "amorphous insulators on GaN and silicon carbide", "design": {"channel": "GaN", "host": "Si", "guest": "Hf", "share": 0.4, "nitrogen": 0.2}, "what": "one periodic stack of amorphous Si₀.₆Hf₀.₄O₁.₄₅N₀.₃₆ and GaN(0001), with two interfaces", "formula": "Ga120Hf16H18N136O65Si24", "method": "Quenched from the melt with the learned potential PET-MAD, and partly relaxed in r²SCAN with the channel's inner planes held. The barriers use this stack's line-up, HSE06 edges for the channel, and dielectric-dependent PBE0 edges for the vibrating glass. The channel is two mirrored halves, whose backs are capped with hydrogen and face each other across a gap.", "check_against_measurements": {"summary": "Barriers for holes were compared with 18 photoemission values from three groups, mostly of simple oxides on GaN. A change of insulator within one group's values was 0.63 eV off, against 1.03 eV for predicting no change, but among the metal oxides alone it was hardly better than predicting no change. Barriers for electrons failed the same check (1.6 eV off, no better than no change), and oxynitrides, the interface's own dipole and the other properties are unchecked.", "properties": {"barrier for holes": {"bar": "missed, with an error in a change of 0.63 eV, where 0.5 was allowed and predicting no change gives 1.03", "least_change_taken_as_resolved": "0.65 eV"}}, "failed": {"barrier for electrons": "an error in a change of 1.63 eV, against a bar of 0.50 and 1.60 for predicting no change"}}, "known_limit": "Against 12 measured cases on GaN and SiC, ten of this method's conduction edges were within about 0.8 eV, as often high as low. MgO's was about 3 eV too low, and that of an oxide of Al and Ti 1.5 eV too high. So a change in the barrier for electrons between insulators was no better than predicting none.", "caveats": ["By our own rule, a cell is partly crystallised if its cations' strongest Bragg peak is over half a perfect crystal's. Glassy ones have 0.15 to 0.4 of it, and some lie between.", "The hybrid's gaps of these glasses can miss those of real films by about 2 eV either way. Silica's is 9.9 eV against a measured 8.9 (Afanas'ev and Stesmans, 2000), and MgO's barriers on GaN are 2.3 eV for holes and 0.1 for electrons, against a measured 1.2 and 2.8 (Supardan and colleagues, 2019)."], "against_photoemission": "This very pair wasn't compared. In the check's SiO₂ on GaN, the barrier for holes is within 0.1 eV of the median of 2 series of measurements (whose values span 1.2 eV). Nitrogen moves the valence edge, and this design may miss by another amount.", "quench_ps": 13.8, "partly_crystallised": false, "strongest_bragg_peak_of_the_cations": 0.252, "barriers_ev": {"electrons": 2.767, "holes": 0.382}, "r2scan_gap_at_one_k_point_ev": 0.08, "largest_force_left_ev_angstrom": 0.271, "structure_from_learned_potential": {"lattice_angstrom": [[9.567, 5.524, 0.0], [-9.567, 5.524, 0.0], [0.0, 0.0, 47.145]], "sites_fractional": [["Ga", 0.0002, 0.4987, 0.5953], ["Ga", 0.1652, 0.8362, 0.5927], ["Ga", 0.9984, 0.9958, 0.5916], ["Ga", 0.1624, 0.3326, 0.5926], ["Ga", 0.3319, 0.6707, 0.5931], ["Ga", 0.332, 0.1724, 0.5954], ["Ga", 0.4961, 0.4986, 0.5938], ["Ga", 0.6631, 0.8284, 0.5939], ["Ga", 0.5035, 0.0083, 0.5971], ["Ga", 0.6735, 0.3537, 0.5979], ["Ga", 0.8376, 0.6692, 0.594], ["Ga", 0.8303, 0.1597, 0.594], ["N", 0.1663, 0.6675, 0.5815], ["N", 0.3355, 0.0051, 0.5836], ["N", 0.1636, 0.1661, 0.5809], ["N", 0.3307, 0.5033, 0.5816], ["N", 0.4984, 0.8378, 0.5829], ["N", 0.5014, 0.3352, 0.582], ["N", 0.6643, 0.6627, 0.5813], ["N", 0.8288, 0.9947, 0.58], ["N", 0.668, 0.1752, 0.584], ["N", 0.839, 0.5031, 0.5811], ["N", 0.0004, 0.8322, 0.5794], ["N", 0.9947, 0.3297, 0.5818], ["Ga", 0.1661, 0.6663, 0.5394], ["Ga", 0.3343, 0.0012, 0.5403], ["Ga", 0.1666, 0.1663, 0.5392], ["Ga", 0.3335, 0.5006, 0.5392], ["Ga", 0.5003, 0.8347, 0.5398], ["Ga", 0.5011, 0.3334, 0.54], ["Ga", 0.6667, 0.666, 0.5395], ["Ga", 0.8327, 0.9994, 0.5389], ["Ga", 0.6666, 0.1684, 0.5407], ["Ga", 0.8335, 0.4996, 0.5397], ["Ga", 0.9994, 0.8324, 0.5385], ["Ga", 0.9988, 0.3329, 0.5395], ["N", 0.0, 0.5, 0.5265], ["N", 0.1667, 0.8333, 0.5265], ["N", 0.0, 0.0, 0.5265], ["N", 0.1667, 0.3333, 0.5265], ["N", 0.3333, 0.6667, 0.5265], ["N", 0.3333, 0.1667, 0.5265], ["N", 0.5, 0.5, 0.5265], ["N", 0.6667, 0.8333, 0.5265], ["N", 0.5, 0.0, 0.5265], ["N", 0.6667, 0.3333, 0.5265], ["N", 0.8333, 0.6667, 0.5265], ["N", 0.8333, 0.1667, 0.5265], ["Ga", 0.0, 0.5, 0.4849], ["Ga", 0.1667, 0.8333, 0.4849], ["Ga", 0.0, 0.0, 0.4849], ["Ga", 0.1667, 0.3333, 0.4849], ["Ga", 0.3333, 0.6667, 0.4849], ["Ga", 0.3333, 0.1667, 0.4849], ["Ga", 0.5, 0.5, 0.4849], ["Ga", 0.6667, 0.8333, 0.4849], ["Ga", 0.5, 0.0, 0.4849], ["Ga", 0.6667, 0.3333, 0.4849], ["Ga", 0.8333, 0.6667, 0.4849], ["Ga", 0.8333, 0.1667, 0.4849], ["N", 0.1667, 0.6667, 0.4714], ["N", 0.3333, 1.0, 0.4714], ["N", 0.1667, 0.1667, 0.4714], ["N", 0.3333, 0.5, 0.4714], ["N", 0.5, 0.8333, 0.4714], ["N", 0.5, 0.3333, 0.4714], ["N", 0.6667, 0.6667, 0.4714], ["N", 0.8333, 1.0, 0.4714], ["N", 0.6667, 0.1667, 0.4714], ["N", 0.8333, 0.5, 0.4714], ["N", 0.0, 0.8333, 0.4714], ["N", 1.0, 0.3333, 0.4714], ["Ga", 0.1667, 0.6667, 0.4299], ["Ga", 0.3333, 1.0, 0.4299], ["Ga", 0.1667, 0.1667, 0.4299], ["Ga", 0.3333, 0.5, 0.4299], ["Ga", 0.5, 0.8333, 0.4299], ["Ga", 0.5, 0.3333, 0.4299], ["Ga", 0.6667, 0.6667, 0.4299], ["Ga", 0.8333, 1.0, 0.4299], ["Ga", 0.6667, 0.1667, 0.4299], ["Ga", 0.8333, 0.5, 0.4299], ["Ga", 0.0, 0.8333, 0.4299], ["Ga", 1.0, 0.3333, 0.4299], ["N", 0.0, 0.5, 0.4163], ["N", 0.1667, 0.8333, 0.4163], ["N", 0.0, 0.0, 0.4163], ["N", 0.1667, 0.3333, 0.4163], ["N", 0.3333, 0.6667, 0.4163], ["N", 0.3333, 0.1667, 0.4163], ["N", 0.5, 0.5, 0.4163], ["N", 0.6667, 0.8333, 0.4163], ["N", 0.5, 0.0, 0.4163], ["N", 0.6667, 0.3333, 0.4163], ["N", 0.8333, 0.6667, 0.4163], ["N", 0.8333, 0.1667, 0.4163], ["Ga", 0.0, 0.5, 0.3748], ["Ga", 0.1667, 0.8333, 0.3748], ["Ga", 0.0, 0.0, 0.3748], ["Ga", 0.1667, 0.3333, 0.3748], ["Ga", 0.3333, 0.6667, 0.3748], ["Ga", 0.3333, 0.1667, 0.3748], ["Ga", 0.5, 0.5, 0.3748], ["Ga", 0.6667, 0.8333, 0.3748], ["Ga", 0.5, 0.0, 0.3748], ["Ga", 0.6667, 0.3333, 0.3748], ["Ga", 0.8333, 0.6667, 0.3748], ["Ga", 0.8333, 0.1667, 0.3748], ["N", 0.1667, 0.6667, 0.3612], ["N", 0.3333, 1.0, 0.3612], ["N", 0.1667, 0.1667, 0.3612], ["N", 0.3333, 0.5, 0.3612], ["N", 0.5, 0.8333, 0.3612], ["N", 0.5, 0.3333, 0.3612], ["N", 0.6667, 0.6667, 0.3612], ["N", 0.8333, 1.0, 0.3612], ["N", 0.6667, 0.1667, 0.3612], ["N", 0.8333, 0.5, 0.3612], ["N", 0.0, 0.8333, 0.3612], ["N", 1.0, 0.3333, 0.3612], ["H", 0.3333, 1.0, 0.3396], ["H", 0.1667, 0.1667, 0.3396], ["H", 0.3333, 0.5, 0.3396], ["H", 0.5, 0.8333, 0.3396], ["H", 0.6667, 0.6667, 0.3396], ["H", 0.6667, 0.1667, 0.3396], ["H", 0.8333, 0.5, 0.3396], ["H", 0.0, 0.8333, 0.3396], ["H", 1.0, 0.3333, 0.3396], ["Ga", 0.9982, 0.4982, 0.0062], ["Ga", 0.1695, 0.8347, 0.9998], ["Ga", 0.9971, 0.9965, 0.0066], ["Ga", 0.1693, 0.3294, 0.9997], ["Ga", 0.3437, 0.6708, 0.9987], ["Ga", 0.3376, 0.1651, 0.9989], ["Ga", 0.5036, 0.5035, 0.001], ["Ga", 0.6413, 0.8121, 0.9892], ["Ga", 0.5126, 0.003, 0.004], ["Ga", 0.6607, 0.3335, 0.9992], ["Ga", 0.8318, 0.6693, 0.0016], ["Ga", 0.8172, 0.153, 0.0004], ["N", 0.1695, 0.6652, 0.0117], ["N", 0.3391, 0.9993, 0.0135], ["N", 0.1693, 0.163, 0.0136], ["N", 0.3311, 0.4961, 0.0133], ["N", 0.5053, 0.837, 0.0151], ["N", 0.4964, 0.3323, 0.0139], ["N", 0.6676, 0.6737, 0.0134], ["N", 0.831, 0.9961, 0.013], ["N", 0.6678, 0.1759, 0.0157], ["N", 0.8304, 0.4984, 0.0131], ["N", 0.0049, 0.8339, 0.0152], ["N", 0.9955, 0.3266, 0.0107], ["Ga", 0.1698, 0.6685, 0.0551], ["Ga", 0.3346, 0.0006, 0.0551], ["Ga", 0.1685, 0.167, 0.0555], ["Ga", 0.3339, 0.5, 0.0548], ["Ga", 0.5023, 0.8337, 0.0553], ["Ga", 0.4995, 0.3332, 0.0551], ["Ga", 0.6664, 0.6699, 0.0544], ["Ga", 0.8299, 0.9975, 0.0545], ["Ga", 0.6668, 0.1683, 0.0563], ["Ga", 0.8307, 0.4992, 0.0556], ["Ga", 0.0008, 0.8327, 0.0563], ["Ga", 0.9992, 0.3302, 0.0551], ["N", 0.0, 0.5, 0.0687], ["N", 0.1667, 0.8333, 0.0687], ["N", 0.0, 0.0, 0.0687], ["N", 0.1667, 0.3333, 0.0687], ["N", 0.3333, 0.6667, 0.0687], ["N", 0.3333, 0.1667, 0.0687], ["N", 0.5, 0.5, 0.0687], ["N", 0.6667, 0.8333, 0.0687], ["N", 0.5, 0.0, 0.0687], ["N", 0.6667, 0.3333, 0.0687], ["N", 0.8333, 0.6667, 0.0687], ["N", 0.8333, 0.1667, 0.0687], ["Ga", 0.0, 0.5, 0.1102], ["Ga", 0.1667, 0.8333, 0.1102], ["Ga", 0.0, 0.0, 0.1102], ["Ga", 0.1667, 0.3333, 0.1102], ["Ga", 0.3333, 0.6667, 0.1102], ["Ga", 0.3333, 0.1667, 0.1102], ["Ga", 0.5, 0.5, 0.1102], ["Ga", 0.6667, 0.8333, 0.1102], ["Ga", 0.5, 0.0, 0.1102], ["Ga", 0.6667, 0.3333, 0.1102], ["Ga", 0.8333, 0.6667, 0.1102], ["Ga", 0.8333, 0.1667, 0.1102], ["N", 0.1667, 0.6667, 0.1238], ["N", 0.3333, 1.0, 0.1238], ["N", 0.1667, 0.1667, 0.1238], ["N", 0.3333, 0.5, 0.1238], ["N", 0.5, 0.8333, 0.1238], ["N", 0.5, 0.3333, 0.1238], ["N", 0.6667, 0.6667, 0.1238], ["N", 0.8333, 1.0, 0.1238], ["N", 0.6667, 0.1667, 0.1238], ["N", 0.8333, 0.5, 0.1238], ["N", 0.0, 0.8333, 0.1238], ["N", 1.0, 0.3333, 0.1238], ["Ga", 0.1667, 0.6667, 0.1653], ["Ga", 0.3333, 1.0, 0.1653], ["Ga", 0.1667, 0.1667, 0.1653], ["Ga", 0.3333, 0.5, 0.1653], ["Ga", 0.5, 0.8333, 0.1653], ["Ga", 0.5, 0.3333, 0.1653], ["Ga", 0.6667, 0.6667, 0.1653], ["Ga", 0.8333, 1.0, 0.1653], ["Ga", 0.6667, 0.1667, 0.1653], ["Ga", 0.8333, 0.5, 0.1653], ["Ga", 0.0, 0.8333, 0.1653], ["Ga", 1.0, 0.3333, 0.1653], ["N", 0.0, 0.5, 0.1788], ["N", 0.1667, 0.8333, 0.1788], ["N", 0.0, 0.0, 0.1788], ["N", 0.1667, 0.3333, 0.1788], ["N", 0.3333, 0.6667, 0.1788], ["N", 0.3333, 0.1667, 0.1788], ["N", 0.5, 0.5, 0.1788], ["N", 0.6667, 0.8333, 0.1788], ["N", 0.5, 0.0, 0.1788], ["N", 0.6667, 0.3333, 0.1788], ["N", 0.8333, 0.6667, 0.1788], ["N", 0.8333, 0.1667, 0.1788], ["Ga", 0.0, 0.5, 0.2204], ["Ga", 0.1667, 0.8333, 0.2204], ["Ga", 0.0, 0.0, 0.2204], ["Ga", 0.1667, 0.3333, 0.2204], ["Ga", 0.3333, 0.6667, 0.2204], ["Ga", 0.3333, 0.1667, 0.2204], ["Ga", 0.5, 0.5, 0.2204], ["Ga", 0.6667, 0.8333, 0.2204], ["Ga", 0.5, 0.0, 0.2204], ["Ga", 0.6667, 0.3333, 0.2204], ["Ga", 0.8333, 0.6667, 0.2204], ["Ga", 0.8333, 0.1667, 0.2204], ["N", 0.1667, 0.6667, 0.2339], ["N", 0.3333, 1.0, 0.2339], ["N", 0.1667, 0.1667, 0.2339], ["N", 0.3333, 0.5, 0.2339], ["N", 0.5, 0.8333, 0.2339], ["N", 0.5, 0.3333, 0.2339], ["N", 0.6667, 0.6667, 0.2339], ["N", 0.8333, 1.0, 0.2339], ["N", 0.6667, 0.1667, 0.2339], ["N", 0.8333, 0.5, 0.2339], ["N", 0.0, 0.8333, 0.2339], ["N", 1.0, 0.3333, 0.2339], ["H", 0.3333, 1.0, 0.2556], ["H", 0.1667, 0.1667, 0.2556], ["H", 0.3333, 0.5, 0.2556], ["H", 0.5, 0.8333, 0.2556], ["H", 0.6667, 0.6667, 0.2556], ["H", 0.6667, 0.1667, 0.2556], ["H", 0.8333, 0.5, 0.2556], ["H", 0.0, 0.8333, 0.2556], ["H", 1.0, 0.3333, 0.2556], ["N", 0.6711, 0.8214, 0.6345], ["Si", 0.8348, 0.9505, 0.6442], ["O", 0.1835, 0.3008, 0.9612], ["O", 0.2132, 0.9713, 0.9106], ["O", 0.0697, 0.3554, 0.7636], ["O", 0.6846, 0.7396, 0.7877], ["O", 0.0876, 0.457, 0.8728], ["O", 0.6158, 0.2208, 0.6814], ["O", 0.1464, 0.9888, 0.6839], ["O", 0.1389, 0.8089, 0.6324], ["O", 0.783, 0.2676, 0.6405], ["N", 0.3378, 0.4246, 0.8658], ["O", 0.8424, 0.1209, 0.7873], ["Hf", 0.1901, 0.5269, 0.7868], ["O", 0.8187, 0.6367, 0.6901], ["Si", 0.1331, 0.8502, 0.886], ["O", 0.3077, 0.6527, 0.8625], ["O", 0.8806, 0.1104, 0.6326], ["Si", 0.4862, 0.3846, 0.7373], ["O", 0.6982, 0.0324, 0.6757], ["O", 0.7416, 0.6045, 0.9183], ["Si", 0.755, 0.0149, 0.9433], ["O", 0.4085, 0.2296, 0.8566], ["O", 0.0673, 0.0135, 0.9489], ["Si", 0.3118, 0.3436, 0.6459], ["Si", 0.389, 0.8771, 0.7919], ["Hf", 0.005, 0.8277, 0.6647], ["O", 0.618, 0.4981, 0.8667], ["O", 0.9676, 0.9371, 0.6307], ["N", 0.1862, 0.8974, 0.8529], ["O", 0.4502, 0.8268, 0.9148], ["Hf", 0.3111, 0.398, 0.908], ["Hf", 0.7192, 0.1774, 0.8087], ["O", 0.5307, 0.9896, 0.81], ["Hf", 0.1, 0.7655, 0.8173], ["O", 0.1813, 0.8566, 0.9612], ["O", 0.9622, 0.7907, 0.8937], ["Si", 0.149, 0.6758, 0.6468], ["O", 0.852, 0.1868, 0.731], ["Hf", 0.1757, 0.1594, 0.7036], ["N", 0.9601, 0.5965, 0.8455], ["Si", 0.2416, 0.4899, 0.8521], ["O", 0.2704, 0.7251, 0.8068], ["Hf", 0.717, 0.2741, 0.72], ["O", 0.2925, 0.9491, 0.7997], ["O", 0.0055, 0.1811, 0.6848], ["Si", 0.9323, 0.4379, 0.8576], ["Si", 0.4202, 0.6858, 0.9321], ["N", 0.3469, 0.1435, 0.9586], ["Si", 0.8717, 0.4899, 0.7723], ["O", 0.1405, 0.2131, 0.9104], ["Si", 0.5904, 0.5205, 0.9334], ["O", 0.9545, 0.7904, 0.7961], ["O", 0.3442, 0.2499, 0.7264], ["Si", 0.5852, 0.3902, 0.7972], ["O", 0.5904, 0.5211, 0.9666], ["O", 0.3116, 0.7104, 0.6426], ["O", 0.4906, 0.3552, 0.9222], ["O", 0.8965, 0.6965, 0.9654], ["Hf", 0.5389, 0.702, 0.759], ["O", 0.6974, 0.0301, 0.9128], ["O", 0.5902, 0.2598, 0.8127], ["O", 0.4531, 0.4943, 0.6348], ["Si", 0.5163, 0.928, 0.7316], ["Hf", 0.8574, 0.49, 0.6623], ["O", 0.1685, 0.4318, 0.8227], ["Hf", 0.9801, 0.2967, 0.6566], ["N", 0.0273, 0.509, 0.6363], ["O", 0.6381, 0.303, 0.9608], ["O", 0.5719, 0.0931, 0.7344], ["N", 0.5005, 0.0139, 0.8698], ["O", 0.4974, 0.5371, 0.7355], ["Si", 0.4678, 0.3934, 0.8515], ["N", 0.7025, 0.485, 0.6368], ["O", 0.9204, 0.1425, 0.9458], ["Si", 0.7843, 0.5799, 0.724], ["O", 0.5094, 0.1022, 0.9229], ["Hf", 0.8813, 0.8002, 0.936], ["O", 0.5313, 0.017, 0.6379], ["N", 0.8245, 0.6406, 0.6344], ["N", 0.4329, 0.8329, 0.7605], ["O", 0.838, 0.4233, 0.886], ["Si", 0.5028, 0.2216, 0.9409], ["Hf", 0.641, 0.6301, 0.6559], ["Si", 0.2162, 0.9958, 0.9444], ["O", 0.0268, 0.5789, 0.7863], ["O", 0.5389, 0.6873, 0.6817], ["O", 0.1453, 0.7144, 0.8979], ["Hf", 0.8161, 0.5837, 0.8767], ["O", 0.1688, 0.3428, 0.6331], ["Hf", 0.3977, 0.0538, 0.8417], ["O", 0.8589, 0.3006, 0.8378], ["Si", 0.8039, 0.7006, 0.7809], ["O", 0.325, 0.2167, 0.6327], ["N", 0.7528, 0.8631, 0.952], ["Si", 0.9058, 0.2428, 0.7636], ["Si", 0.6532, 0.1372, 0.6586], ["O", 0.8967, 0.367, 0.6886], ["O", 0.8512, 0.8956, 0.6763], ["O", 0.501, 0.4386, 0.8185], ["Si", 0.0765, 0.1707, 0.9416], ["O", 0.0642, 0.678, 0.6758], ["N", 0.6425, 0.4168, 0.7223], ["Si", 0.2076, 0.6162, 0.8909], ["O", 0.4892, 0.3358, 0.7696], ["O", 0.684, 0.0523, 0.9702], ["Hf", 0.502, 0.8277, 0.6658], ["O", 0.5, 0.5897, 0.9204], ["O", 0.4367, 0.869, 0.701], ["Hf", 0.8441, 0.0206, 0.7112], ["O", 0.65, 0.8916, 0.7304], ["N", 0.4524, 0.7036, 0.9666], ["O", 0.801, 0.7068, 0.7446], ["N", 0.7515, 0.5261, 0.7878], ["N", 0.2613, 0.5542, 0.9178], ["O", 0.3792, 0.5743, 0.7812], ["N", 0.8003, 0.3144, 0.7711], ["Si", 0.5382, 0.9947, 0.9025], ["O", 0.8972, 0.5376, 0.7375], ["O", 0.0091, 0.0463, 0.7294], ["O", 0.29, 0.3351, 0.679]]}, "structure_after_r2scan": {"lattice_angstrom": [[9.567, 5.524, 0.0], [-9.567, 5.524, 0.0], [0.0, 0.0, 47.145]], "sites_fractional": [["Ga", 0.0049, 0.5022, 0.5963], ["Ga", 0.1653, 0.8292, 0.5941], ["Ga", 0.9984, 0.9946, 0.5919], ["Ga", 0.1644, 0.3332, 0.5926], ["Ga", 0.3384, 0.6695, 0.5996], ["Ga", 0.3313, 0.1695, 0.5951], ["Ga", 0.4928, 0.4959, 0.5937], ["Ga", 0.659, 0.8268, 0.5943], ["Ga", 0.5033, 0.0039, 0.5971], ["Ga", 0.6733, 0.3536, 0.5977], ["Ga", 0.8368, 0.6684, 0.5944], ["Ga", 0.8303, 0.1598, 0.5944], ["N", 0.1675, 0.666, 0.5812], ["N", 0.3339, 0.0018, 0.5839], ["N", 0.1623, 0.1637, 0.5808], ["N", 0.3302, 0.4961, 0.5802], ["N", 0.5039, 0.8429, 0.581], ["N", 0.501, 0.333, 0.5818], ["N", 0.6636, 0.6615, 0.5815], ["N", 0.8301, 0.9947, 0.5804], ["N", 0.668, 0.1749, 0.5841], ["N", 0.8399, 0.5028, 0.5813], ["N", 0.0016, 0.8313, 0.58], ["N", 0.995, 0.3298, 0.5823], ["Ga", 0.1672, 0.666, 0.5404], ["Ga", 0.334, 0.0001, 0.5408], ["Ga", 0.1665, 0.1667, 0.5395], ["Ga", 0.3334, 0.5009, 0.5397], ["Ga", 0.4996, 0.8342, 0.5403], ["Ga", 0.501, 0.3339, 0.5402], ["Ga", 0.6662, 0.6659, 0.54], ["Ga", 0.8321, 0.9989, 0.5395], ["Ga", 0.666, 0.1677, 0.5413], ["Ga", 0.8344, 0.4999, 0.5402], ["Ga", 0.0001, 0.8321, 0.5392], ["Ga", 0.999, 0.3334, 0.5401], ["N", 0.0, 0.5, 0.5265], ["N", 0.1667, 0.8333, 0.5265], ["N", 0.0, 0.0, 0.5265], ["N", 0.1667, 0.3333, 0.5265], ["N", 0.3333, 0.6667, 0.5265], ["N", 0.3333, 0.1667, 0.5265], ["N", 0.5, 0.5, 0.5265], ["N", 0.6667, 0.8333, 0.5265], ["N", 0.5, 0.0, 0.5265], ["N", 0.6667, 0.3333, 0.5265], ["N", 0.8333, 0.6667, 0.5265], ["N", 0.8333, 0.1667, 0.5265], ["Ga", 0.0, 0.5, 0.4849], ["Ga", 0.1667, 0.8333, 0.4849], ["Ga", 0.0, 0.0, 0.4849], ["Ga", 0.1667, 0.3333, 0.4849], ["Ga", 0.3333, 0.6667, 0.4849], ["Ga", 0.3333, 0.1667, 0.4849], ["Ga", 0.5, 0.5, 0.4849], ["Ga", 0.6667, 0.8333, 0.4849], ["Ga", 0.5, 0.0, 0.4849], ["Ga", 0.6667, 0.3333, 0.4849], ["Ga", 0.8333, 0.6667, 0.4849], ["Ga", 0.8333, 0.1667, 0.4849], ["N", 0.1667, 0.6667, 0.4714], ["N", 0.3333, 1.0, 0.4714], ["N", 0.1667, 0.1667, 0.4714], ["N", 0.3333, 0.5, 0.4714], ["N", 0.5, 0.8333, 0.4714], ["N", 0.5, 0.3333, 0.4714], ["N", 0.6667, 0.6667, 0.4714], ["N", 0.8333, 1.0, 0.4714], ["N", 0.6667, 0.1667, 0.4714], ["N", 0.8333, 0.5, 0.4714], ["N", 0.0, 0.8333, 0.4714], ["N", 1.0, 0.3333, 0.4714], ["Ga", 0.1667, 0.6667, 0.4299], ["Ga", 0.3333, 1.0, 0.4299], ["Ga", 0.1667, 0.1667, 0.4299], ["Ga", 0.3333, 0.5, 0.4299], ["Ga", 0.5, 0.8333, 0.4299], ["Ga", 0.5, 0.3333, 0.4299], ["Ga", 0.6667, 0.6667, 0.4299], ["Ga", 0.8333, 1.0, 0.4299], ["Ga", 0.6667, 0.1667, 0.4299], ["Ga", 0.8333, 0.5, 0.4299], ["Ga", 0.0, 0.8333, 0.4299], ["Ga", 1.0, 0.3333, 0.4299], ["N", 0.0, 0.5, 0.4163], ["N", 0.1667, 0.8333, 0.4163], ["N", 0.0, 0.0, 0.4163], ["N", 0.1667, 0.3333, 0.4163], ["N", 0.3333, 0.6667, 0.4163], ["N", 0.3333, 0.1667, 0.4163], ["N", 0.5, 0.5, 0.4163], ["N", 0.6667, 0.8333, 0.4163], ["N", 0.5, 0.0, 0.4163], ["N", 0.6667, 0.3333, 0.4163], ["N", 0.8333, 0.6667, 0.4163], ["N", 0.8333, 0.1667, 0.4163], ["Ga", 0.0, 0.5, 0.3748], ["Ga", 0.1667, 0.8333, 0.3748], ["Ga", 0.0, 0.0, 0.3748], ["Ga", 0.1667, 0.3333, 0.3748], ["Ga", 0.3333, 0.6667, 0.3748], ["Ga", 0.3333, 0.1667, 0.3748], ["Ga", 0.5, 0.5, 0.3748], ["Ga", 0.6667, 0.8333, 0.3748], ["Ga", 0.5, 0.0, 0.3748], ["Ga", 0.6667, 0.3333, 0.3748], ["Ga", 0.8333, 0.6667, 0.3748], ["Ga", 0.8333, 0.1667, 0.3748], ["N", 0.1667, 0.6667, 0.3612], ["N", 0.3333, 1.0, 0.3612], ["N", 0.1667, 0.1667, 0.3612], ["N", 0.3333, 0.5, 0.3612], ["N", 0.5, 0.8333, 0.3612], ["N", 0.5, 0.3333, 0.3612], ["N", 0.6667, 0.6667, 0.3612], ["N", 0.8333, 1.0, 0.3612], ["N", 0.6667, 0.1667, 0.3612], ["N", 0.8333, 0.5, 0.3612], ["N", 0.0, 0.8333, 0.3612], ["N", 1.0, 0.3333, 0.3612], ["H", 0.3333, 1.0, 0.3396], ["H", 0.1667, 0.1667, 0.3396], ["H", 0.3333, 0.5, 0.3396], ["H", 0.5, 0.8333, 0.3396], ["H", 0.6667, 0.6667, 0.3396], ["H", 0.6667, 0.1667, 0.3396], ["H", 0.8333, 0.5, 0.3396], ["H", 0.0, 0.8333, 0.3396], ["H", 1.0, 0.3333, 0.3396], ["Ga", 0.9977, 0.4989, 0.0048], ["Ga", 0.1698, 0.8359, 0.9997], ["Ga", 0.9977, 0.9975, 0.0058], ["Ga", 0.1691, 0.3307, 0.9998], ["Ga", 0.3431, 0.6716, 0.9988], ["Ga", 0.3372, 0.1651, 0.9989], ["Ga", 0.5028, 0.5024, 0.0012], ["Ga", 0.6358, 0.8081, 0.9886], ["Ga", 0.5155, 0.0028, 0.0021], ["Ga", 0.6601, 0.3326, 0.9991], ["Ga", 0.8316, 0.6697, 0.0016], ["Ga", 0.8176, 0.1534, 0.0004], ["N", 0.1687, 0.6661, 0.0116], ["N", 0.341, 0.9999, 0.0129], ["N", 0.1694, 0.1641, 0.0134], ["N", 0.3312, 0.4969, 0.0133], ["N", 0.5051, 0.8368, 0.0152], ["N", 0.4964, 0.332, 0.014], ["N", 0.6669, 0.673, 0.0133], ["N", 0.832, 0.9974, 0.0128], ["N", 0.6684, 0.1762, 0.0157], ["N", 0.8301, 0.4986, 0.013], ["N", 0.005, 0.8348, 0.015], ["N", 0.9958, 0.3279, 0.0109], ["Ga", 0.1695, 0.6685, 0.055], ["Ga", 0.3354, 0.0006, 0.0546], ["Ga", 0.1682, 0.1668, 0.0554], ["Ga", 0.3338, 0.5001, 0.0548], ["Ga", 0.5026, 0.8343, 0.0552], ["Ga", 0.4994, 0.3331, 0.055], ["Ga", 0.6664, 0.6702, 0.0543], ["Ga", 0.83, 0.9976, 0.0543], ["Ga", 0.6664, 0.1679, 0.0561], ["Ga", 0.8308, 0.4992, 0.0554], ["Ga", 0.0008, 0.8331, 0.0561], ["Ga", 0.999, 0.3306, 0.0549], ["N", 0.0, 0.5, 0.0687], ["N", 0.1667, 0.8333, 0.0687], ["N", 0.0, 0.0, 0.0687], ["N", 0.1667, 0.3333, 0.0687], ["N", 0.3333, 0.6667, 0.0687], ["N", 0.3333, 0.1667, 0.0687], ["N", 0.5, 0.5, 0.0687], ["N", 0.6667, 0.8333, 0.0687], ["N", 0.5, 0.0, 0.0687], ["N", 0.6667, 0.3333, 0.0687], ["N", 0.8333, 0.6667, 0.0687], ["N", 0.8333, 0.1667, 0.0687], ["Ga", 0.0, 0.5, 0.1102], ["Ga", 0.1667, 0.8333, 0.1102], ["Ga", 0.0, 0.0, 0.1102], ["Ga", 0.1667, 0.3333, 0.1102], ["Ga", 0.3333, 0.6667, 0.1102], ["Ga", 0.3333, 0.1667, 0.1102], ["Ga", 0.5, 0.5, 0.1102], ["Ga", 0.6667, 0.8333, 0.1102], ["Ga", 0.5, 0.0, 0.1102], ["Ga", 0.6667, 0.3333, 0.1102], ["Ga", 0.8333, 0.6667, 0.1102], ["Ga", 0.8333, 0.1667, 0.1102], ["N", 0.1667, 0.6667, 0.1238], ["N", 0.3333, 1.0, 0.1238], ["N", 0.1667, 0.1667, 0.1238], ["N", 0.3333, 0.5, 0.1238], ["N", 0.5, 0.8333, 0.1238], ["N", 0.5, 0.3333, 0.1238], ["N", 0.6667, 0.6667, 0.1238], ["N", 0.8333, 1.0, 0.1238], ["N", 0.6667, 0.1667, 0.1238], ["N", 0.8333, 0.5, 0.1238], ["N", 0.0, 0.8333, 0.1238], ["N", 1.0, 0.3333, 0.1238], ["Ga", 0.1667, 0.6667, 0.1653], ["Ga", 0.3333, 1.0, 0.1653], ["Ga", 0.1667, 0.1667, 0.1653], ["Ga", 0.3333, 0.5, 0.1653], ["Ga", 0.5, 0.8333, 0.1653], ["Ga", 0.5, 0.3333, 0.1653], ["Ga", 0.6667, 0.6667, 0.1653], ["Ga", 0.8333, 1.0, 0.1653], ["Ga", 0.6667, 0.1667, 0.1653], ["Ga", 0.8333, 0.5, 0.1653], ["Ga", 0.0, 0.8333, 0.1653], ["Ga", 1.0, 0.3333, 0.1653], ["N", 0.0, 0.5, 0.1788], ["N", 0.1667, 0.8333, 0.1788], ["N", 0.0, 0.0, 0.1788], ["N", 0.1667, 0.3333, 0.1788], ["N", 0.3333, 0.6667, 0.1788], ["N", 0.3333, 0.1667, 0.1788], ["N", 0.5, 0.5, 0.1788], ["N", 0.6667, 0.8333, 0.1788], ["N", 0.5, 0.0, 0.1788], ["N", 0.6667, 0.3333, 0.1788], ["N", 0.8333, 0.6667, 0.1788], ["N", 0.8333, 0.1667, 0.1788], ["Ga", 0.0, 0.5, 0.2204], ["Ga", 0.1667, 0.8333, 0.2204], ["Ga", 0.0, 0.0, 0.2204], ["Ga", 0.1667, 0.3333, 0.2204], ["Ga", 0.3333, 0.6667, 0.2204], ["Ga", 0.3333, 0.1667, 0.2204], ["Ga", 0.5, 0.5, 0.2204], ["Ga", 0.6667, 0.8333, 0.2204], ["Ga", 0.5, 0.0, 0.2204], ["Ga", 0.6667, 0.3333, 0.2204], ["Ga", 0.8333, 0.6667, 0.2204], ["Ga", 0.8333, 0.1667, 0.2204], ["N", 0.1667, 0.6667, 0.2339], ["N", 0.3333, 1.0, 0.2339], ["N", 0.1667, 0.1667, 0.2339], ["N", 0.3333, 0.5, 0.2339], ["N", 0.5, 0.8333, 0.2339], ["N", 0.5, 0.3333, 0.2339], ["N", 0.6667, 0.6667, 0.2339], ["N", 0.8333, 1.0, 0.2339], ["N", 0.6667, 0.1667, 0.2339], ["N", 0.8333, 0.5, 0.2339], ["N", 0.0, 0.8333, 0.2339], ["N", 1.0, 0.3333, 0.2339], ["H", 0.3333, 1.0, 0.2556], ["H", 0.1667, 0.1667, 0.2556], ["H", 0.3333, 0.5, 0.2556], ["H", 0.5, 0.8333, 0.2556], ["H", 0.6667, 0.6667, 0.2556], ["H", 0.6667, 0.1667, 0.2556], ["H", 0.8333, 0.5, 0.2556], ["H", 0.0, 0.8333, 0.2556], ["H", 1.0, 0.3333, 0.2556], ["N", 0.6683, 0.8192, 0.6349], ["Si", 0.8303, 0.9487, 0.6444], ["O", 0.1788, 0.3045, 0.9608], ["O", 0.2028, 0.9751, 0.9107], ["O", 0.0603, 0.35, 0.7659], ["O", 0.6728, 0.7366, 0.7882], ["O", 0.0819, 0.4593, 0.8739], ["O", 0.6216, 0.2321, 0.6809], ["O", 0.1413, 0.9844, 0.6837], ["O", 0.1309, 0.8004, 0.6339], ["O", 0.7817, 0.2654, 0.6405], ["N", 0.329, 0.4229, 0.8677], ["O", 0.8285, 0.1161, 0.789], ["Hf", 0.18, 0.5254, 0.7877], ["O", 0.7891, 0.6228, 0.6905], ["Si", 0.1265, 0.8523, 0.8862], ["O", 0.3012, 0.654, 0.8632], ["O", 0.8777, 0.1092, 0.6334], ["Si", 0.4734, 0.3783, 0.7391], ["O", 0.6985, 0.0379, 0.677], ["O", 0.7345, 0.6062, 0.9183], ["Si", 0.746, 0.0148, 0.9439], ["O", 0.3986, 0.2273, 0.8572], ["O", 0.0599, 0.0167, 0.9502], ["Si", 0.3073, 0.336, 0.646], ["Si", 0.3791, 0.8771, 0.7924], ["Hf", 0.9959, 0.8261, 0.6651], ["O", 0.6096, 0.4933, 0.868], ["O", 0.9629, 0.9348, 0.6308], ["N", 0.1812, 0.8981, 0.853], ["O", 0.449, 0.8303, 0.9143], ["Hf", 0.2995, 0.396, 0.91], ["Hf", 0.71, 0.176, 0.811], ["O", 0.5185, 0.991, 0.8108], ["Hf", 0.0916, 0.7665, 0.8173], ["O", 0.1749, 0.8596, 0.9611], ["O", 0.9555, 0.791, 0.8935], ["Si", 0.1341, 0.6698, 0.6518], ["O", 0.8485, 0.1862, 0.7327], ["Hf", 0.1678, 0.1527, 0.7042], ["N", 0.9542, 0.5971, 0.846], ["Si", 0.2354, 0.4902, 0.8533], ["O", 0.2617, 0.7246, 0.8073], ["Hf", 0.7167, 0.2769, 0.721], ["O", 0.2801, 0.9471, 0.7993], ["O", 0.0046, 0.1821, 0.686], ["Si", 0.9274, 0.4399, 0.8586], ["Si", 0.4156, 0.6887, 0.9318], ["N", 0.3405, 0.1469, 0.9584], ["Si", 0.8614, 0.4877, 0.7729], ["O", 0.1234, 0.2124, 0.9107], ["Si", 0.5828, 0.5221, 0.933], ["O", 0.9442, 0.7897, 0.7961], ["O", 0.3307, 0.245, 0.7282], ["Si", 0.5758, 0.3911, 0.7986], ["O", 0.5805, 0.5213, 0.9661], ["O", 0.2877, 0.71, 0.6602], ["O", 0.4827, 0.3559, 0.9221], ["O", 0.8902, 0.698, 0.9651], ["Hf", 0.5311, 0.7002, 0.7589], ["O", 0.6949, 0.0372, 0.9134], ["O", 0.5852, 0.2626, 0.8139], ["O", 0.4485, 0.4864, 0.6351], ["Si", 0.517, 0.9332, 0.7334], ["Hf", 0.8404, 0.4793, 0.6629], ["O", 0.1651, 0.4337, 0.8237], ["Hf", 0.9781, 0.2971, 0.6574], ["N", 0.0207, 0.5061, 0.6379], ["O", 0.6319, 0.3028, 0.9607], ["O", 0.5716, 0.0982, 0.7355], ["N", 0.5036, 0.0214, 0.8694], ["O", 0.4896, 0.5331, 0.7361], ["Si", 0.4583, 0.3915, 0.8529], ["N", 0.694, 0.4799, 0.6357], ["O", 0.9111, 0.1445, 0.9488], ["Si", 0.7651, 0.5719, 0.7247], ["O", 0.5007, 0.1019, 0.9229], ["Hf", 0.8762, 0.8007, 0.9356], ["O", 0.5305, 0.0174, 0.6384], ["N", 0.8148, 0.6325, 0.6345], ["N", 0.4294, 0.8362, 0.7616], ["O", 0.8339, 0.4266, 0.887], ["Si", 0.4965, 0.223, 0.9408], ["Hf", 0.6321, 0.6254, 0.6565], ["Si", 0.2093, 0.999, 0.9445], ["O", 0.0185, 0.5803, 0.7859], ["O", 0.5341, 0.685, 0.6824], ["O", 0.1419, 0.7192, 0.8986], ["Hf", 0.8093, 0.5838, 0.877], ["O", 0.1646, 0.336, 0.6333], ["Hf", 0.3919, 0.0538, 0.8422], ["O", 0.8547, 0.3021, 0.8391], ["Si", 0.7931, 0.699, 0.7814], ["O", 0.3208, 0.2103, 0.6322], ["N", 0.7478, 0.8641, 0.9514], ["Si", 0.8964, 0.239, 0.7656], ["Si", 0.652, 0.1378, 0.6592], ["O", 0.8932, 0.3639, 0.6894], ["O", 0.8483, 0.8978, 0.6766], ["O", 0.4936, 0.4409, 0.8201], ["Si", 0.0663, 0.1717, 0.9424], ["O", 0.0324, 0.668, 0.6778], ["N", 0.6278, 0.4062, 0.7244], ["Si", 0.2012, 0.6187, 0.8915], ["O", 0.4742, 0.3329, 0.7718], ["O", 0.6705, 0.0461, 0.9708], ["Hf", 0.491, 0.8236, 0.6675], ["O", 0.493, 0.5918, 0.9201], ["O", 0.4425, 0.8787, 0.7028], ["Hf", 0.8394, 0.0216, 0.7119], ["O", 0.6484, 0.8938, 0.7322], ["N", 0.4491, 0.7078, 0.9663], ["O", 0.7893, 0.7027, 0.745], ["N", 0.7411, 0.5247, 0.7882], ["N", 0.2555, 0.5575, 0.9185], ["O", 0.3669, 0.5738, 0.7799], ["N", 0.7932, 0.3128, 0.7727], ["Si", 0.5354, 0.999, 0.9024], ["O", 0.8813, 0.5301, 0.7376], ["O", 0.0004, 0.0376, 0.7297], ["O", 0.2877, 0.3254, 0.679]]}, "definitions": "The barrier for holes is the channel's valence edge less the insulator's, and that for electrons is the insulator's conduction edge less the channel's. By our own rule, the glass's valence edge passes over one filled level for every 20 anions, which in oxides usually puts it 0.2 to 0.7 eV under the highest, and with nitrogen can put it further. Its conduction edge passes over up to as many empty levels that are spread over fewer than ten atoms.", "run_times": ["r²SCAN and HSE06 on the channel's crystal (4 atoms): 11 s on 16 vCPUs (Intel Xeon).", "melt, quench and vibrations of the glass with PET-MAD, 6 runs (113 atoms): 1,573 to 2,464 s each on 4 vCPUs (AMD EPYC, Intel Xeon).", "r²SCAN relaxation of the glass in the DFT code, 6 runs (113 atoms): 252 to 396 s each on 16 vCPUs (AMD EPYC).", "levels of the glass in the DFT code, once with HSE06 and twice with dielectric-dependent PBE0, 6 runs (113 atoms): 564 to 727 s each on 16 vCPUs (AMD EPYC, Intel Xeon).", "melt and quench of the insulator on the channel with PET-MAD, 10 runs (289 atoms): 620 to 1,483 s each on 16 vCPUs (AMD EPYC, Intel Xeon).", "r²SCAN relaxation of the stack in the DFT code, 10 runs (379 atoms): 554 to 1,099 s each on 16 vCPUs (AMD EPYC, Intel Xeon)."]}